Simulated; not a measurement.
{"formula": "C9H3F5O2", "space_group": "P-1", "property": "Bader charges", "method": {"name": "r²SCAN+rVV10, with Bader's analysis of the density", "program": "our DFT code", "known_error": "In our tests on over 100 crystals, our DFT code's and VASP's mean charges of an element differed by 0.01 e in the median, and by about 0.3 e at most, in perchlorates, where our DFT code's match a calculation with all the electrons."}, "notes": ["Sites are numbered by element in the order of the structure's list, and are given only where an element's atoms differ by 0.05 e or more.", "A Bader charge is not an oxidation state: in a salt it's usually smaller, and in an alloy it also counts how the atoms share the space.", "Our own script averages the atoms' charges, and gives any maximum of the density on a bond between two like atoms of a non-metal or metalloid to those atoms.", "The remaining notes are on the crystal's structure and ground state.", "In a crystal of molecules, the gap in r²SCAN+rVV10 was typically 35 to 45% narrower than by G₀W₀ in our tests."], "values": {"mean_charges_e": {"C": 0.54, "H": 0.3, "O": -1.23, "F": -0.67}, "charges_of_unlike_sites_e": {"C1": 0.66, "C2": 0.61, "C3": 1.64, "C4": 0.0, "C5": -0.02, "C6": 0.09, "C7": 0.66, "C8": 0.61, "C9": 0.64, "H1": 0.12, "H2": 0.66, "H3": 0.12}, "mean_basin_volumes_Å3": {"C": 8.3, "H": 4.0, "O": 16.1, "F": 14.8}}, "structure": {"cell": {"a": 4.268, "b": 7.463, "c": 12.717, "alpha": 94.28, "beta": 92.34, "gamma": 103.95}, "sites": [["C", "2i", 0.004, 0.1153, 0.2907], ["C", "2i", 0.0219, 0.7397, 0.7678], ["C", "2i", 0.0266, 0.2217, 0.9326], ["C", "2i", 0.0503, 0.3968, 0.8845], ["C", "2i", 0.1673, 0.5947, 0.1933], ["C", "2i", 0.1866, 0.4374, 0.2509], ["C", "2i", 0.2464, 0.1406, 0.3702], ["C", "2i", 0.4276, 0.4574, 0.3325], ["C", "2i", 0.4607, 0.3131, 0.391], ["H", "2i", 0.2471, 0.5116, 0.9152], ["H", "2i", 0.2303, 0.1085, 0.037], ["H", "2i", 0.3509, 0.7211, 0.2169], ["O", "2i", 0.1862, 0.9207, 0.0933], ["O", "2i", 0.2573, 0.2325, 0.0068], ["F", "2i", 0.2067, 0.0483, 0.7274], ["F", "2i", 0.2598, 0.7743, 0.843], ["F", "2i", 0.2708, 0.0003, 0.4252], ["F", "2i", 0.3009, 0.6608, 0.5343], ["F", "2i", 0.3611, 0.3797, 0.6441]], "relaxed_in": "r²SCAN+rVV10", "starting_structure": "a measured one from the Crystallography Open Database"}, "ground_state": {"method": "r²SCAN+rVV10", "program": "our DFT code", "energy_above_hull_meV_per_atom": 306, "magnetic_order": "none"}, "notes_on_the_results": {"notes": ["The remaining notes are on the crystal's structure and ground state.", "Its volume ends 5% smaller than in the measured structure from which it began. The calculation leaves out thermal and zero-point expansion."]}, "run_times": {"this_property": ["Our DFT code, r²SCAN+rVV10 single point with Bader charges (38 atoms, 112 k-points): 31 s on 16 vCPUs (AMD EPYC)."]}}